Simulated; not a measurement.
{"material": "amorphous Si₄₆Li₂₅Al₂₁B₈ oxide", "family": "silicate glasses and oxynitrides", "design": {"base": "Si", "second": "Al", "second_percent": 21, "third": "Li", "third_percent": 25, "fourth": "B", "fourth_percent": 8, "nitrogen": 0}, "nominal_atomic_percent": {"Al": 8.47, "B": 3.23, "Li": 10.08, "O": 59.68, "Si": 18.55}, "method": "One cell of this glass, which learned potentials quenched from the melt and DFT then relaxed. One cell's values scatter about the glass's. Springs kept the hot anions from pairing. So fast a quench leaves more disorder than a real glass has, and the composition may really crystallise or unmix. VASP then calculated the cells in r²SCAN+rVV10 at one k-point, without spin. A cell counts as relaxed if no force is over 0.15 eV/Å. A learned potential proposes how the ions follow a strain or a field, and directions in which it slides are pinned. That can leave one cell's modulus a fifth too high. The moduli are Voigt's averages, an upper bound. Neighbours are counted within 1.32 times the cation's usual distance to its three nearest anions, and their means are over the cations. The mean bond length averages each kind of bond's median. The formation energy is from the elements' crystals and molecules, whose runs had their own cutoff and k-meshes, with no correction. The electrons' responses are plain r²SCAN's. The spectrum is of independent electrons on a finer mesh, with the empty bands raised by HSE06's shift. Tauc's line is fitted where α is 30,000 to 200,000 per cm, and no gap is given where it ends well below the cells' lowest transitions. The index is at 633 nm, from ε∞ in a finite field, with that spectrum's dispersion.", "check_against_measurements": {"summary": "Against measurements on dense films and bulk glasses of oxides and oxynitrides, this method's mean error, and its root-mean-square error in a change, were: density 1% low and 5% (45 cases); Young's modulus 18% low and 21% (29 cases); index 1% high and 3% (34 cases); dielectric constant κ 3% low and 37% (76 cases); Tauc gap 13% low and 23% (31 cases, and 1 with no value). Over amorphous materials of all sorts, they were 1% high and 2% for 50 bond lengths, and 1% high and 13% for 53 coordination numbers. No formation energy or thermal conductivity was compared.", "properties": {"density": {"bar": "met", "least_change_taken_as_resolved": "12%"}, "Young's modulus": {"bar": "missed, with an error in a change of 21% (23% among films), against a bar of 11% and 64% for predicting no change", "least_change_taken_as_resolved": "26%"}, "refractive index": {"bar": "missed, with an error in a change of 4.1% among films, against a bar of 3.5% and 19% for predicting no change", "least_change_taken_as_resolved": "7%"}, "dielectric constant κ": {"bar": "missed, with an error in a change of 37% (45% among films), against a bar of 15% and 90% for predicting no change", "least_change_taken_as_resolved": "57%"}, "Tauc gap": {"bar": "missed, with an error in a change of 23%, against a bar of 9% and 39% for predicting no change", "least_change_taken_as_resolved": "26%"}, "mean bond length": {"bar": "missed, with an error in a change of 2.7% among films, against a bar of 2% and 22% for predicting no change", "least_change_taken_as_resolved": "4%"}, "mean coordination number": {"bar": "missed, with an error in a change of 13% (15% among films), against a bar of 10% and 69% for predicting no change", "least_change_taken_as_resolved": "17%"}}}, "atoms_in_the_cell": {"Al": 8, "B": 4, "Li": 10, "O": 59, "Si": 18}, "density_g_per_cm3": 2.405, "youngs_modulus_gpa": 71.539, "mean_coordination": 3.875, "mean_bond_length_angstrom": 1.73, "formation_energy_ev_per_atom": -2.918, "bulk_modulus_gpa": 49.481, "shear_modulus_gpa": 28.41, "failures": [], "structure_from_the_learned_potential": {"cubic_cell_side_angstrom": 10.688, "positions_angstrom": {"Al": [[4.335, 2.074, 5.343], [8.696, 2.774, 3.972], [3.834, 9.443, 1.332], [4.091, 9.846, 6.338], [3.524, 7.169, 7.255], [8.317, 5.716, 5.165], [1.568, 1.001, 2.115], [9.173, 2.597, 9.66]], "B": [[6.484, 9.37, 2.236], [8.08, 9.029, 0.235], [6.225, 9.212, 4.721], [4.125, 6.993, 1.971]], "Li": [[5.594, 9.108, 9.071], [9.497, 3.795, 6.588], [1.378, 8.097, 2.322], [2.769, 7.73, 4.75], [8.318, 7.707, 3.207], [1.905, 5.768, 0.552], [8.361, 3.69, 1.273], [6.466, 4.027, 6.089], [1.442, 0.062, 10.292], [8.392, 10.243, 6.033]], "O": [[9.475, 0.874, 9.682], [4.135, 8.697, 10.416], [6.72, 6.113, 5.934], [10.109, 3.149, 8.24], [5.736, 6.769, 9.929], [4.969, 9.61, 4.849], [10.23, 3.318, 3.313], [7.775, 5.248, 9.144], [7.512, 2.647, 2.678], [2.448, 10.421, 1.335], [9.904, 3.518, 0.258], [1.316, 4.515, 6.962], [3.728, 6.291, 0.818], [5.214, 7.698, 7.425], [1.168, 1.801, 0.563], [3.451, 3.49, 5.675], [1.579, 4.71, 4.304], [2.057, 2.316, 3.164], [3.222, 0.738, 5.969], [7.666, 5.897, 3.416], [0.839, 7.221, 0.715], [1.245, 10.434, 7.496], [3.385, 8.038, 2.384], [9.981, 6.618, 9.225], [7.8, 7.535, 7.922], [8.916, 1.169, 4.65], [0.256, 7.981, 6.735], [5.362, 1.64, 9.261], [1.096, 7.944, 4.129], [1.849, 2.154, 7.768], [1.332, 4.275, 1.636], [2.938, 8.625, 6.537], [6.921, 9.16, 3.538], [7.517, 9.739, 9.866], [5.419, 2.295, 1.155], [7.486, 0.767, 7.877], [9.333, 8.562, 0.158], [5.638, 2.122, 6.583], [1.481, 3.96, 9.688], [5.143, 1.859, 3.832], [5.392, 9.992, 1.851], [3.201, 6.657, 8.906], [5.108, 10.388, 7.657], [0.689, 8.826, 9.293], [5.35, 6.779, 2.523], [9.326, 7.143, 4.753], [0.227, 0.273, 2.972], [9.157, 5.558, 6.875], [0.67, 1.257, 5.457], [8.207, 3.905, 5.199], [7.0, 8.811, 5.818], [7.426, 8.776, 1.396], [3.161, 6.083, 5.942], [9.387, 9.769, 7.804], [7.546, 2.703, 10.272], [5.52, 4.264, 2.942], [5.463, 4.167, 9.923], [7.053, 5.283, 1.006], [9.984, 9.648, 5.076]], "Si": [[10.337, 0.424, 4.443], [0.809, 3.352, 0.386], [6.65, 7.484, 6.764], [5.868, 1.107, 7.815], [5.88, 2.682, 2.682], [0.252, 9.202, 7.772], [10.577, 8.083, 5.118], [5.943, 2.662, 10.359], [1.119, 3.631, 3.183], [10.6, 7.722, 10.25], [8.75, 6.237, 8.245], [4.134, 7.105, 10.116], [6.519, 5.376, 10.147], [1.02, 3.495, 8.18], [1.723, 1.01, 6.637], [6.414, 5.541, 2.519], [2.404, 4.686, 5.716], [8.498, 10.623, 8.86]]}}, "structure_relaxed_by_dft": {"cubic_cell_side_angstrom": 10.708, "positions_angstrom": {"Al": [[4.338, 2.08, 5.356], [8.715, 2.78, 3.979], [3.836, 9.459, 1.336], [4.092, 9.87, 6.35], [3.529, 7.185, 7.268], [8.338, 5.729, 5.174], [1.571, 1.001, 2.117], [9.192, 2.6, 9.688]], "B": [[6.495, 9.388, 2.238], [8.086, 9.03, 0.224], [6.237, 9.235, 4.734], [4.142, 7.005, 1.974]], "Li": [[5.602, 9.128, 9.098], [9.503, 3.798, 6.606], [1.382, 8.095, 2.321], [2.776, 7.741, 4.757], [8.329, 7.729, 3.216], [1.918, 5.765, 0.528], [8.397, 3.711, 1.29], [6.466, 4.05, 6.083], [1.435, 0.047, 10.313], [8.402, 10.284, 6.043]], "O": [[9.487, 0.876, 9.705], [4.139, 8.705, 10.446], [6.741, 6.132, 5.94], [10.127, 3.157, 8.266], [5.748, 6.784, 9.945], [4.979, 9.637, 4.866], [10.249, 3.318, 3.311], [7.791, 5.263, 9.161], [7.523, 2.657, 2.692], [2.451, 10.439, 1.338], [9.931, 3.526, 0.257], [1.318, 4.516, 6.974], [3.745, 6.297, 0.82], [5.222, 7.704, 7.434], [1.174, 1.806, 0.569], [3.462, 3.502, 5.691], [1.577, 4.71, 4.318], [2.062, 2.319, 3.166], [3.226, 0.745, 5.987], [7.688, 5.902, 3.422], [0.843, 7.224, 0.705], [1.25, 10.452, 7.512], [3.394, 8.05, 2.388], [10.009, 6.618, 9.229], [7.816, 7.548, 7.938], [8.936, 1.176, 4.661], [0.255, 7.997, 6.75], [5.38, 1.641, 9.279], [1.094, 7.96, 4.137], [1.849, 2.159, 7.785], [1.339, 4.283, 1.641], [2.944, 8.643, 6.55], [6.936, 9.181, 3.548], [7.527, 9.755, 9.876], [5.431, 2.306, 1.158], [7.498, 0.765, 7.884], [9.333, 8.546, 0.136], [5.637, 2.121, 6.597], [1.488, 3.971, 9.708], [5.151, 1.873, 3.845], [5.395, 10.003, 1.858], [3.214, 6.666, 8.918], [5.114, 10.405, 7.667], [0.681, 8.842, 9.313], [5.368, 6.793, 2.526], [9.336, 7.164, 4.773], [0.236, 0.279, 2.986], [9.172, 5.566, 6.885], [0.669, 1.264, 5.475], [8.227, 3.917, 5.202], [7.012, 8.832, 5.836], [7.44, 8.794, 1.396], [3.153, 6.098, 5.955], [9.405, 9.788, 7.819], [7.563, 2.711, 10.29], [5.53, 4.278, 2.941], [5.478, 4.176, 9.94], [7.066, 5.298, 1.007], [10.012, 9.673, 5.094]], "Si": [[10.36, 0.43, 4.457], [0.816, 3.359, 0.389], [6.665, 7.502, 6.778], [5.876, 1.106, 7.829], [5.889, 2.69, 2.688], [0.253, 9.221, 7.787], [10.593, 8.103, 5.131], [5.957, 2.668, 10.379], [1.122, 3.635, 3.187], [10.616, 7.723, 10.262], [8.767, 6.246, 8.257], [4.144, 7.113, 10.134], [6.533, 5.389, 10.165], [1.021, 3.501, 8.199], [1.727, 1.012, 6.655], [6.432, 5.553, 2.524], [2.407, 4.694, 5.728], [8.512, 10.645, 8.873]]}}, "run_times": ["melt and quench on the learned potential PET-MAD-S 1.6 (with VASP's single points, to correct its pressure), 6 runs (99 to 102 atoms): 3,726 to 8,133 s each on 4 vCPUs (AMD EPYC, Intel Xeon).", "r²SCAN+rVV10 relaxation in VASP, 6 runs (99 to 102 atoms): 188 to 736 s each on 16 vCPUs (AMD EPYC, Intel Xeon).", "r²SCAN response to a field in VASP, 4 runs (99 to 102 atoms): 677 to 1,255 s each on 16 vCPUs (AMD EPYC, Intel Xeon).", "r²SCAN+rVV10 force constants in VASP, 4 runs (99 to 102 atoms): 472 to 837 s each on 16 vCPUs (AMD EPYC, Intel Xeon).", "r²SCAN+rVV10 elastic constants in VASP, 6 runs (99 to 102 atoms): 693 to 1,014 s each on 16 vCPUs (AMD EPYC, Intel Xeon).", "HSE06 levels in VASP, 4 runs (99 to 102 atoms): 113 to 251 s each on 16 vCPUs (AMD EPYC, Intel Xeon).", "r²SCAN optical spectrum in VASP, 4 runs (99 to 102 atoms): 373 to 736 s each on 16 vCPUs (AMD EPYC, Intel Xeon).", "r²SCAN response to a field in VASP (again, by damped steps, as the Born charges had missed their sum rule) (102 atoms): 2,191 s on 16 vCPUs (AMD EPYC)."]}